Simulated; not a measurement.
{"material": "amorphous Ga₀.₆La₀.₄O₁.₅ on 4H-SiC", "family": "amorphous insulators on GaN and silicon carbide", "design": {"channel": "4H-SiC", "host": "Ga", "guest": "La", "share": 0.4, "nitrogen": 0}, "what": "one periodic stack of amorphous Ga₀.₆La₀.₄O₁.₅ and 4H-SiC(0001), with two interfaces", "formula": "Ga24La16C120H24O72Si120", "method": "Quenched from the melt with the learned potential PET-MAD, and partly relaxed in r²SCAN with the channel's inner planes held. The barriers use this stack's line-up, HSE06 edges for the channel, and dielectric-dependent PBE0 edges for the vibrating glass. The channel is two mirrored halves, whose backs are capped with hydrogen and face each other across a gap.", "check_against_measurements": {"summary": "Barriers for holes were compared with 18 photoemission values from three groups, mostly of simple oxides on GaN. A change of insulator within one group's values was 0.63 eV off, against 1.03 eV for predicting no change, but among the metal oxides alone it was hardly better than predicting no change. Barriers for electrons failed the same check (1.6 eV off, no better than no change), and oxynitrides, the interface's own dipole and the other properties are unchecked.", "properties": {"barrier for holes": {"bar": "missed, with an error in a change of 0.63 eV, where 0.5 was allowed and predicting no change gives 1.03", "least_change_taken_as_resolved": "0.65 eV"}}, "failed": {"barrier for electrons": "an error in a change of 1.63 eV, against a bar of 0.50 and 1.60 for predicting no change"}}, "known_limit": "Against 12 measured cases on GaN and SiC, ten of this method's conduction edges were within about 0.8 eV, as often high as low. MgO's was about 3 eV too low, and that of an oxide of Al and Ti 1.5 eV too high. So a change in the barrier for electrons between insulators was no better than predicting none.", "caveats": ["By our own rule, a cell is partly crystallised if its cations' strongest Bragg peak is over half a perfect crystal's. Glassy ones have 0.15 to 0.4 of it, and some lie between.", "The hybrid's gaps of these glasses can miss those of real films by about 2 eV either way. Silica's is 9.9 eV against a measured 8.9 (Afanas'ev and Stesmans, 2000), and MgO's barriers on GaN are 2.3 eV for holes and 0.1 for electrons, against a measured 1.2 and 2.8 (Supardan and colleagues, 2019)."], "quench_ps": 13.8, "partly_crystallised": false, "strongest_bragg_peak_of_the_cations": 0.224, "barriers_ev": {"electrons": -0.248, "holes": 2.307}, "r2scan_gap_at_one_k_point_ev": 2.693, "largest_force_left_ev_angstrom": 0.072, "structure_from_learned_potential": {"lattice_angstrom": [[9.228, 5.328, 0.0], [-9.228, 5.328, 0.0], [0.0, 0.0, 45.327]], "sites_fractional": [["Si", 0.0011, 0.5043, 0.6027], ["Si", 0.1718, 0.8363, 0.6047], ["Si", 0.0018, 0.0006, 0.6032], ["Si", 0.1631, 0.3382, 0.6074], ["Si", 0.3356, 0.6711, 0.6053], ["Si", 0.3332, 0.1696, 0.6048], ["Si", 0.4994, 0.4958, 0.606], ["Si", 0.6652, 0.8308, 0.6045], ["Si", 0.4995, 0.0015, 0.6034], ["Si", 0.6675, 0.3318, 0.6022], ["Si", 0.8353, 0.6656, 0.6059], ["Si", 0.8324, 0.1643, 0.6038], ["C", 0.1699, 0.6695, 0.5904], ["C", 0.3335, 0.0027, 0.5902], ["C", 0.1661, 0.1714, 0.5916], ["C", 0.3336, 0.5014, 0.5926], ["C", 0.5011, 0.8342, 0.5906], ["C", 0.5004, 0.3333, 0.5903], ["C", 0.6671, 0.6644, 0.5921], ["C", 0.8327, 0.998, 0.5903], ["C", 0.6674, 0.1652, 0.5899], ["C", 0.8336, 0.5019, 0.59], ["C", 0.0016, 0.8321, 0.5914], ["C", 0.9981, 0.3339, 0.591], ["Si", 0.1677, 0.6674, 0.5489], ["Si", 0.3331, 0.0005, 0.5489], ["Si", 0.1667, 0.1682, 0.5495], ["Si", 0.3332, 0.5, 0.55], ["Si", 0.5, 0.8331, 0.549], ["Si", 0.4997, 0.3334, 0.5489], ["Si", 0.6667, 0.6659, 0.5496], ["Si", 0.8329, 0.9995, 0.5488], ["Si", 0.6667, 0.1661, 0.5485], ["Si", 0.8332, 0.5008, 0.5486], ["Si", 0.0002, 0.8327, 0.5493], ["Si", 0.9999, 0.3332, 0.5492], ["C", 0.1667, 0.5, 0.5353], ["C", 0.3333, 0.8333, 0.5353], ["C", 0.1667, 1.0, 0.5353], ["C", 0.3333, 0.3333, 0.5353], ["C", 0.5, 0.6667, 0.5353], ["C", 0.5, 0.1667, 0.5353], ["C", 0.6667, 0.5, 0.5353], ["C", 0.8333, 0.8333, 0.5353], ["C", 0.6667, 1.0, 0.5353], ["C", 0.8333, 0.3333, 0.5353], ["C", 0.0, 0.6667, 0.5353], ["C", 0.0, 0.1667, 0.5353], ["Si", 0.1667, 0.5, 0.4935], ["Si", 0.3333, 0.8333, 0.4935], ["Si", 0.1667, 1.0, 0.4935], ["Si", 0.3333, 0.3333, 0.4935], ["Si", 0.5, 0.6667, 0.4935], ["Si", 0.5, 0.1667, 0.4935], ["Si", 0.6667, 0.5, 0.4935], ["Si", 0.8333, 0.8333, 0.4935], ["Si", 0.6667, 1.0, 0.4935], ["Si", 0.8333, 0.3333, 0.4935], ["Si", 0.0, 0.6667, 0.4935], ["Si", 0.0, 0.1667, 0.4935], ["C", 0.1667, 0.6667, 0.4796], ["C", 0.3333, 0.0, 0.4796], ["C", 0.1667, 0.1667, 0.4796], ["C", 0.3333, 0.5, 0.4796], ["C", 0.5, 0.8333, 0.4796], ["C", 0.5, 0.3333, 0.4796], ["C", 0.6667, 0.6667, 0.4796], ["C", 0.8333, 0.0, 0.4796], ["C", 0.6667, 0.1667, 0.4796], ["C", 0.8333, 0.5, 0.4796], ["C", 0.0, 0.8333, 0.4796], ["C", 0.0, 0.3333, 0.4796], ["Si", 0.1667, 0.6667, 0.4379], ["Si", 0.3333, 0.0, 0.4379], ["Si", 0.1667, 0.1667, 0.4379], ["Si", 0.3333, 0.5, 0.4379], ["Si", 0.5, 0.8333, 0.4379], ["Si", 0.5, 0.3333, 0.4379], ["Si", 0.6667, 0.6667, 0.4379], ["Si", 0.8333, 0.0, 0.4379], ["Si", 0.6667, 0.1667, 0.4379], ["Si", 0.8333, 0.5, 0.4379], ["Si", 0.0, 0.8333, 0.4379], ["Si", 0.0, 0.3333, 0.4379], ["C", 1.0, 0.5, 0.4242], ["C", 0.1667, 0.8333, 0.4242], ["C", 0.0, 0.0, 0.4242], ["C", 0.1667, 0.3333, 0.4242], ["C", 0.3333, 0.6667, 0.4242], ["C", 0.3333, 0.1667, 0.4242], ["C", 0.5, 0.5, 0.4242], ["C", 0.6667, 0.8333, 0.4242], ["C", 0.5, 1.0, 0.4242], ["C", 0.6667, 0.3333, 0.4242], ["C", 0.8333, 0.6667, 0.4242], ["C", 0.8333, 0.1667, 0.4242], ["Si", 1.0, 0.5, 0.3824], ["Si", 0.1667, 0.8333, 0.3824], ["Si", 0.0, 0.0, 0.3824], ["Si", 0.1667, 0.3333, 0.3824], ["Si", 0.3333, 0.6667, 0.3824], ["Si", 0.3333, 0.1667, 0.3824], ["Si", 0.5, 0.5, 0.3824], ["Si", 0.6667, 0.8333, 0.3824], ["Si", 0.5, 1.0, 0.3824], ["Si", 0.6667, 0.3333, 0.3824], ["Si", 0.8333, 0.6667, 0.3824], ["Si", 0.8333, 0.1667, 0.3824], ["C", 0.1667, 0.6667, 0.3685], ["C", 0.3333, 0.0, 0.3685], ["C", 0.1667, 0.1667, 0.3685], ["C", 0.3333, 0.5, 0.3685], ["C", 0.5, 0.8333, 0.3685], ["C", 0.5, 0.3333, 0.3685], ["C", 0.6667, 0.6667, 0.3685], ["C", 0.8333, 0.0, 0.3685], ["C", 0.6667, 0.1667, 0.3685], ["C", 0.8333, 0.5, 0.3685], ["C", 0.0, 0.8333, 0.3685], ["C", 0.0, 0.3333, 0.3685], ["H", 0.1667, 0.6667, 0.3449], ["H", 0.3333, 0.0, 0.3449], ["H", 0.1667, 0.1667, 0.3449], ["H", 0.3333, 0.5, 0.3449], ["H", 0.5, 0.8333, 0.3449], ["H", 0.5, 0.3333, 0.3449], ["H", 0.6667, 0.6667, 0.3449], ["H", 0.8333, 0.0, 0.3449], ["H", 0.6667, 0.1667, 0.3449], ["H", 0.8333, 0.5, 0.3449], ["H", 0.0, 0.8333, 0.3449], ["H", 0.0, 0.3333, 0.3449], ["Si", 0.9959, 0.5001, 0.9992], ["Si", 0.163, 0.8344, 0.9998], ["Si", 0.9999, 0.9996, 0.0007], ["Si", 0.1657, 0.3337, 0.0014], ["Si", 0.3317, 0.6658, 0.9996], ["Si", 0.3359, 0.1722, 0.9981], ["Si", 0.5014, 0.503, 0.0017], ["Si", 0.6651, 0.8335, 0.9988], ["Si", 0.4919, 0.9973, 1.0], ["Si", 0.6652, 0.3334, 0.0009], ["Si", 0.8297, 0.6674, 0.0024], ["Si", 0.8343, 0.1657, 0.9989], ["C", 0.1652, 0.6672, 0.0129], ["C", 0.3288, 0.0024, 0.0134], ["C", 0.1671, 0.1672, 0.0135], ["C", 0.3327, 0.5009, 0.0142], ["C", 0.4979, 0.8325, 0.0133], ["C", 0.4996, 0.3346, 0.0142], ["C", 0.6653, 0.6695, 0.0147], ["C", 0.8324, 0.9994, 0.0135], ["C", 0.6651, 0.1648, 0.0128], ["C", 0.8315, 0.5003, 0.0144], ["C", 0.9979, 0.8331, 0.0146], ["C", 0.9982, 0.3342, 0.0135], ["Si", 0.1666, 0.6668, 0.0551], ["Si", 0.3324, 0.0007, 0.0552], ["Si", 0.1671, 0.1666, 0.0554], ["Si", 0.3332, 0.5004, 0.0559], ["Si", 0.4997, 0.8331, 0.0552], ["Si", 0.4997, 0.3331, 0.0557], ["Si", 0.6664, 0.6675, 0.0561], ["Si", 0.8328, 0.9998, 0.0553], ["Si", 0.6665, 0.1661, 0.0551], ["Si", 0.8332, 0.4999, 0.0559], ["Si", 0.9999, 0.8335, 0.056], ["Si", 0.9993, 0.3334, 0.0554], ["C", 0.1667, 0.5, 0.0693], ["C", 0.3333, 0.8333, 0.0693], ["C", 0.1667, 1.0, 0.0693], ["C", 0.3333, 0.3333, 0.0693], ["C", 0.5, 0.6667, 0.0693], ["C", 0.5, 0.1667, 0.0693], ["C", 0.6667, 0.5, 0.0693], ["C", 0.8333, 0.8333, 0.0693], ["C", 0.6667, 1.0, 0.0693], ["C", 0.8333, 0.3333, 0.0693], ["C", 0.0, 0.6667, 0.0693], ["C", 0.0, 0.1667, 0.0693], ["Si", 0.1667, 0.5, 0.1111], ["Si", 0.3333, 0.8333, 0.1111], ["Si", 0.1667, 1.0, 0.1111], ["Si", 0.3333, 0.3333, 0.1111], ["Si", 0.5, 0.6667, 0.1111], ["Si", 0.5, 0.1667, 0.1111], ["Si", 0.6667, 0.5, 0.1111], ["Si", 0.8333, 0.8333, 0.1111], ["Si", 0.6667, 1.0, 0.1111], ["Si", 0.8333, 0.3333, 0.1111], ["Si", 0.0, 0.6667, 0.1111], ["Si", 0.0, 0.1667, 0.1111], ["C", 0.1667, 0.6667, 0.125], ["C", 0.3333, 0.0, 0.125], ["C", 0.1667, 0.1667, 0.125], ["C", 0.3333, 0.5, 0.125], ["C", 0.5, 0.8333, 0.125], ["C", 0.5, 0.3333, 0.125], ["C", 0.6667, 0.6667, 0.125], ["C", 0.8333, 0.0, 0.125], ["C", 0.6667, 0.1667, 0.125], ["C", 0.8333, 0.5, 0.125], ["C", 0.0, 0.8333, 0.125], ["C", 0.0, 0.3333, 0.125], ["Si", 0.1667, 0.6667, 0.1667], ["Si", 0.3333, 0.0, 0.1667], ["Si", 0.1667, 0.1667, 0.1667], ["Si", 0.3333, 0.5, 0.1667], ["Si", 0.5, 0.8333, 0.1667], ["Si", 0.5, 0.3333, 0.1667], ["Si", 0.6667, 0.6667, 0.1667], ["Si", 0.8333, 0.0, 0.1667], ["Si", 0.6667, 0.1667, 0.1667], ["Si", 0.8333, 0.5, 0.1667], ["Si", 0.0, 0.8333, 0.1667], ["Si", 0.0, 0.3333, 0.1667], ["C", 1.0, 0.5, 0.1804], ["C", 0.1667, 0.8333, 0.1804], ["C", 0.0, 0.0, 0.1804], ["C", 0.1667, 0.3333, 0.1804], ["C", 0.3333, 0.6667, 0.1804], ["C", 0.3333, 0.1667, 0.1804], ["C", 0.5, 0.5, 0.1804], ["C", 0.6667, 0.8333, 0.1804], ["C", 0.5, 1.0, 0.1804], ["C", 0.6667, 0.3333, 0.1804], ["C", 0.8333, 0.6667, 0.1804], ["C", 0.8333, 0.1667, 0.1804], ["Si", 1.0, 0.5, 0.2222], ["Si", 0.1667, 0.8333, 0.2222], ["Si", 0.0, 0.0, 0.2222], ["Si", 0.1667, 0.3333, 0.2222], ["Si", 0.3333, 0.6667, 0.2222], ["Si", 0.3333, 0.1667, 0.2222], ["Si", 0.5, 0.5, 0.2222], ["Si", 0.6667, 0.8333, 0.2222], ["Si", 0.5, 1.0, 0.2222], ["Si", 0.6667, 0.3333, 0.2222], ["Si", 0.8333, 0.6667, 0.2222], ["Si", 0.8333, 0.1667, 0.2222], ["C", 0.1667, 0.6667, 0.2361], ["C", 0.3333, 0.0, 0.2361], ["C", 0.1667, 0.1667, 0.2361], ["C", 0.3333, 0.5, 0.2361], ["C", 0.5, 0.8333, 0.2361], ["C", 0.5, 0.3333, 0.2361], ["C", 0.6667, 0.6667, 0.2361], ["C", 0.8333, 0.0, 0.2361], ["C", 0.6667, 0.1667, 0.2361], ["C", 0.8333, 0.5, 0.2361], ["C", 0.0, 0.8333, 0.2361], ["C", 0.0, 0.3333, 0.2361], ["H", 0.1667, 0.6667, 0.2597], ["H", 0.3333, 0.0, 0.2597], ["H", 0.1667, 0.1667, 0.2597], ["H", 0.3333, 0.5, 0.2597], ["H", 0.5, 0.8333, 0.2597], ["H", 0.5, 0.3333, 0.2597], ["H", 0.6667, 0.6667, 0.2597], ["H", 0.8333, 0.0, 0.2597], ["H", 0.6667, 0.1667, 0.2597], ["H", 0.8333, 0.5, 0.2597], ["H", 0.0, 0.8333, 0.2597], ["H", 0.0, 0.3333, 0.2597], ["Ga", 0.0372, 0.3778, 0.8033], ["O", 0.8457, 0.6579, 0.6432], ["O", 0.5263, 0.5906, 0.7877], ["O", 0.1862, 0.8426, 0.641], ["O", 0.0378, 0.0995, 0.8746], ["Ga", 0.3072, 0.2712, 0.7304], ["Ga", 0.9447, 0.6547, 0.7529], ["O", 0.146, 0.8303, 0.9636], ["O", 0.2215, 0.2947, 0.7634], ["O", 0.6717, 0.8897, 0.7537], ["O", 0.1835, 0.9539, 0.9018], ["O", 0.7394, 0.9231, 0.848], ["La", 0.6309, 0.0029, 0.9327], ["O", 0.167, 0.4876, 0.9123], ["O", 0.5172, 0.8958, 0.6903], ["La", 0.708, 0.3063, 0.8798], ["La", 0.7409, 0.0618, 0.7984], ["O", 0.3624, 0.3714, 0.6957], ["O", 0.9413, 0.2834, 0.7693], ["O", 0.408, 0.9741, 0.7468], ["O", 0.492, 0.937, 0.806], ["O", 0.4421, 0.1398, 0.6887], ["La", 0.6277, 0.6733, 0.9195], ["La", 0.4266, 0.109, 0.7901], ["O", 0.1739, 0.9517, 0.7895], ["Ga", 0.4497, 0.3065, 0.668], ["O", 0.8949, 0.3928, 0.6856], ["O", 0.6763, 0.3279, 0.6381], ["O", 0.6671, 0.4558, 0.9176], ["O", 0.3418, 0.69, 0.6418], ["O", 0.1868, 0.0721, 0.721], ["Ga", 0.2931, 0.4888, 0.9418], ["La", 0.4988, 0.9003, 0.8566], ["Ga", 0.8314, 0.9886, 0.6567], ["O", 0.8778, 0.9713, 0.6938], ["Ga", 0.7963, 0.4527, 0.8079], ["O", 0.408, 0.7107, 0.7359], ["La", 0.7441, 0.7293, 0.8237], ["O", 0.2318, 0.4901, 0.8105], ["O", 0.828, 0.1479, 0.6405], ["Ga", 0.9853, 0.8258, 0.9438], ["O", 0.9697, 0.4841, 0.8231], ["Ga", 0.3472, 0.0727, 0.8799], ["O", 0.1686, 0.3345, 0.9651], ["O", 0.9824, 0.8282, 0.8462], ["Ga", 0.8655, 0.1149, 0.8615], ["O", 0.8259, 0.6701, 0.9654], ["O", 0.4809, 0.2985, 0.7465], ["Ga", 0.8153, 0.4817, 0.6609], ["Ga", 0.3527, 0.8536, 0.6624], ["Ga", 0.3244, 0.0159, 0.7167], ["O", 0.4705, 0.9853, 0.9646], ["Ga", 0.544, 0.9295, 0.7316], ["O", 0.8015, 0.4714, 0.7396], ["Ga", 0.2241, 0.6737, 0.7248], ["O", 0.2098, 0.5514, 0.6944], ["O", 0.8733, 0.6393, 0.7914], ["O", 0.981, 0.5004, 0.9631], ["O", 0.3308, 0.1772, 0.6402], ["O", 0.8431, 0.1584, 0.9628], ["Ga", 0.7968, 0.3034, 0.751], ["O", 0.3247, 0.6525, 0.9629], ["Ga", 0.4957, 0.402, 0.8476], ["La", 0.21, 0.7282, 0.9216], ["Ga", 0.5539, 0.6896, 0.7537], ["O", 0.6692, 0.8304, 0.6411], ["La", 0.6649, 0.1616, 0.6787], ["O", 0.8883, 0.947, 0.794], ["La", 0.465, 0.6227, 0.6809], ["O", 0.5053, 0.5108, 0.9654], ["O", 0.3512, 0.1951, 0.9619], ["O", 0.885, 0.8721, 0.9137], ["La", 0.027, 0.8576, 0.678], ["O", 0.6108, 0.6145, 0.724], ["O", 0.2532, 0.7038, 0.862], ["O", 0.9852, 0.2184, 0.8283], ["O", 0.1506, 0.3557, 0.6432], ["O", 0.8394, 0.1775, 0.8987], ["O", 0.5066, 0.0627, 0.895], ["O", 0.4974, 0.484, 0.6422], ["La", 0.0214, 0.1677, 0.9282], ["O", 0.9916, 0.9912, 0.6394], ["La", 0.2652, 0.5007, 0.8664], ["O", 0.9989, 0.5187, 0.6387], ["Ga", 0.0716, 0.4406, 0.6671], ["O", 0.4969, 0.0028, 0.6393], ["O", 0.9658, 0.6646, 0.9184], ["Ga", 0.0125, 0.9126, 0.8827], ["O", 0.6965, 0.2814, 0.7876], ["O", 0.7105, 0.1564, 0.8455], ["O", 0.2325, 0.8267, 0.6983], ["O", 0.4968, 0.7781, 0.9047], ["O", 0.513, 0.5783, 0.8565], ["Ga", 0.4936, 0.3546, 0.942], ["Ga", 0.3436, 0.428, 0.7909], ["O", 0.6904, 0.4617, 0.8392], ["La", 0.9448, 0.9919, 0.7432], ["O", 0.1121, 0.6485, 0.7569], ["Ga", 0.8302, 0.5131, 0.9445], ["O", 0.9464, 0.7857, 0.7276], ["O", 0.3107, 0.0039, 0.8419], ["O", 0.46, 0.2712, 0.8767], ["O", 0.3883, 0.4278, 0.9164], ["O", 0.3658, 0.3045, 0.8176], ["O", 0.6664, 0.3461, 0.9645], ["Ga", 0.6257, 0.4499, 0.7255], ["O", 0.0054, 0.9924, 0.9644], ["La", 0.1452, 0.7555, 0.8175], ["La", 0.1086, 0.0761, 0.8214], ["O", 0.6625, 0.8293, 0.9627], ["O", 0.7003, 0.1358, 0.7303], ["O", 0.6467, 0.4205, 0.686]]}, "structure_after_r2scan": {"lattice_angstrom": [[9.228, 5.328, 0.0], [-9.228, 5.328, 0.0], [0.0, 0.0, 45.327]], "sites_fractional": [["Si", 0.0013, 0.5033, 0.6028], ["Si", 0.172, 0.8356, 0.6046], ["Si", 0.0023, 0.0001, 0.6031], ["Si", 0.1632, 0.3368, 0.6072], ["Si", 0.3358, 0.67, 0.6051], ["Si", 0.3336, 0.1688, 0.6048], ["Si", 0.4997, 0.4953, 0.6059], ["Si", 0.6655, 0.8301, 0.6046], ["Si", 0.4997, 0.0007, 0.6034], ["Si", 0.6676, 0.3308, 0.6022], ["Si", 0.8355, 0.6648, 0.606], ["Si", 0.8327, 0.1637, 0.6038], ["C", 0.1698, 0.6684, 0.5904], ["C", 0.3339, 0.0021, 0.5902], ["C", 0.1665, 0.1703, 0.5915], ["C", 0.3339, 0.5005, 0.5925], ["C", 0.5015, 0.8336, 0.5906], ["C", 0.5009, 0.3327, 0.5903], ["C", 0.6674, 0.664, 0.5921], ["C", 0.8332, 0.9975, 0.5904], ["C", 0.6676, 0.1645, 0.5899], ["C", 0.8338, 0.501, 0.5901], ["C", 0.0018, 0.8317, 0.5915], ["C", 0.9982, 0.3333, 0.591], ["Si", 0.1677, 0.6672, 0.549], ["Si", 0.3332, 0.0004, 0.549], ["Si", 0.1667, 0.168, 0.5495], ["Si", 0.3332, 0.4999, 0.55], ["Si", 0.5002, 0.833, 0.5491], ["Si", 0.4998, 0.3332, 0.549], ["Si", 0.6668, 0.6658, 0.5497], ["Si", 0.8329, 0.9994, 0.5489], ["Si", 0.6667, 0.1659, 0.5486], ["Si", 0.8332, 0.5006, 0.5487], ["Si", 0.0002, 0.8325, 0.5493], ["Si", 0.9997, 0.3329, 0.5492], ["C", 0.1667, 0.5, 0.5353], ["C", 0.3333, 0.8333, 0.5353], ["C", 0.1667, 1.0, 0.5353], ["C", 0.3333, 0.3333, 0.5353], ["C", 0.5, 0.6667, 0.5353], ["C", 0.5, 0.1667, 0.5353], ["C", 0.6667, 0.5, 0.5353], ["C", 0.8333, 0.8333, 0.5353], ["C", 0.6667, 1.0, 0.5353], ["C", 0.8333, 0.3333, 0.5353], ["C", 0.0, 0.6667, 0.5353], ["C", 0.0, 0.1667, 0.5353], ["Si", 0.1667, 0.5, 0.4935], ["Si", 0.3333, 0.8333, 0.4935], ["Si", 0.1667, 1.0, 0.4935], ["Si", 0.3333, 0.3333, 0.4935], ["Si", 0.5, 0.6667, 0.4935], ["Si", 0.5, 0.1667, 0.4935], ["Si", 0.6667, 0.5, 0.4935], ["Si", 0.8333, 0.8333, 0.4935], ["Si", 0.6667, 1.0, 0.4935], ["Si", 0.8333, 0.3333, 0.4935], ["Si", 0.0, 0.6667, 0.4935], ["Si", 0.0, 0.1667, 0.4935], ["C", 0.1667, 0.6667, 0.4796], ["C", 0.3333, 0.0, 0.4796], ["C", 0.1667, 0.1667, 0.4796], ["C", 0.3333, 0.5, 0.4796], ["C", 0.5, 0.8333, 0.4796], ["C", 0.5, 0.3333, 0.4796], ["C", 0.6667, 0.6667, 0.4796], ["C", 0.8333, 0.0, 0.4796], ["C", 0.6667, 0.1667, 0.4796], ["C", 0.8333, 0.5, 0.4796], ["C", 0.0, 0.8333, 0.4796], ["C", 0.0, 0.3333, 0.4796], ["Si", 0.1667, 0.6667, 0.4379], ["Si", 0.3333, 0.0, 0.4379], ["Si", 0.1667, 0.1667, 0.4379], ["Si", 0.3333, 0.5, 0.4379], ["Si", 0.5, 0.8333, 0.4379], ["Si", 0.5, 0.3333, 0.4379], ["Si", 0.6667, 0.6667, 0.4379], ["Si", 0.8333, 0.0, 0.4379], ["Si", 0.6667, 0.1667, 0.4379], ["Si", 0.8333, 0.5, 0.4379], ["Si", 0.0, 0.8333, 0.4379], ["Si", 0.0, 0.3333, 0.4379], ["C", 1.0, 0.5, 0.4242], ["C", 0.1667, 0.8333, 0.4242], ["C", 0.0, 0.0, 0.4242], ["C", 0.1667, 0.3333, 0.4242], ["C", 0.3333, 0.6667, 0.4242], ["C", 0.3333, 0.1667, 0.4242], ["C", 0.5, 0.5, 0.4242], ["C", 0.6667, 0.8333, 0.4242], ["C", 0.5, 1.0, 0.4242], ["C", 0.6667, 0.3333, 0.4242], ["C", 0.8333, 0.6667, 0.4242], ["C", 0.8333, 0.1667, 0.4242], ["Si", 1.0, 0.5, 0.3824], ["Si", 0.1667, 0.8333, 0.3824], ["Si", 0.0, 0.0, 0.3824], ["Si", 0.1667, 0.3333, 0.3824], ["Si", 0.3333, 0.6667, 0.3824], ["Si", 0.3333, 0.1667, 0.3824], ["Si", 0.5, 0.5, 0.3824], ["Si", 0.6667, 0.8333, 0.3824], ["Si", 0.5, 1.0, 0.3824], ["Si", 0.6667, 0.3333, 0.3824], ["Si", 0.8333, 0.6667, 0.3824], ["Si", 0.8333, 0.1667, 0.3824], ["C", 0.1667, 0.6667, 0.3685], ["C", 0.3333, 0.0, 0.3685], ["C", 0.1667, 0.1667, 0.3685], ["C", 0.3333, 0.5, 0.3685], ["C", 0.5, 0.8333, 0.3685], ["C", 0.5, 0.3333, 0.3685], ["C", 0.6667, 0.6667, 0.3685], ["C", 0.8333, 0.0, 0.3685], ["C", 0.6667, 0.1667, 0.3685], ["C", 0.8333, 0.5, 0.3685], ["C", 0.0, 0.8333, 0.3685], ["C", 0.0, 0.3333, 0.3685], ["H", 0.1667, 0.6667, 0.3449], ["H", 0.3333, 0.0, 0.3449], ["H", 0.1667, 0.1667, 0.3449], ["H", 0.3333, 0.5, 0.3449], ["H", 0.5, 0.8333, 0.3449], ["H", 0.5, 0.3333, 0.3449], ["H", 0.6667, 0.6667, 0.3449], ["H", 0.8333, 0.0, 0.3449], ["H", 0.6667, 0.1667, 0.3449], ["H", 0.8333, 0.5, 0.3449], ["H", 0.0, 0.8333, 0.3449], ["H", 0.0, 0.3333, 0.3449], ["Si", 0.9965, 0.4991, 0.9992], ["Si", 0.164, 0.8335, 0.9997], ["Si", 0.0004, 0.999, 0.0006], ["Si", 0.1661, 0.3327, 0.0016], ["Si", 0.3321, 0.6648, 0.9996], ["Si", 0.3364, 0.1711, 0.9982], ["Si", 0.5014, 0.5018, 0.0018], ["Si", 0.6656, 0.8322, 0.9989], ["Si", 0.4927, 0.9969, 1.0], ["Si", 0.6656, 0.3329, 0.0011], ["Si", 0.8301, 0.6667, 0.0022], ["Si", 0.8347, 0.1648, 0.9989], ["C", 0.1658, 0.6664, 0.0128], ["C", 0.3295, 0.0013, 0.0134], ["C", 0.1673, 0.1663, 0.0135], ["C", 0.3331, 0.5, 0.0143], ["C", 0.4984, 0.8319, 0.0133], ["C", 0.5, 0.334, 0.0144], ["C", 0.6657, 0.6683, 0.0146], ["C", 0.8329, 0.9986, 0.0134], ["C", 0.6658, 0.1646, 0.0128], ["C", 0.8322, 0.5001, 0.0144], ["C", 0.9985, 0.8324, 0.0144], ["C", 0.9987, 0.3335, 0.0134], ["Si", 0.1666, 0.6666, 0.055], ["Si", 0.3323, 0.0004, 0.0551], ["Si", 0.167, 0.1662, 0.0553], ["Si", 0.3333, 0.5002, 0.0558], ["Si", 0.4997, 0.8328, 0.0551], ["Si", 0.4996, 0.3329, 0.0557], ["Si", 0.6665, 0.6673, 0.056], ["Si", 0.833, 0.9996, 0.0552], ["Si", 0.6666, 0.1659, 0.055], ["Si", 0.8333, 0.4999, 0.0558], ["Si", 0.9999, 0.8333, 0.0558], ["Si", 0.9993, 0.3332, 0.0553], ["C", 0.1667, 0.5, 0.0693], ["C", 0.3333, 0.8333, 0.0693], ["C", 0.1667, 1.0, 0.0693], ["C", 0.3333, 0.3333, 0.0693], ["C", 0.5, 0.6667, 0.0693], ["C", 0.5, 0.1667, 0.0693], ["C", 0.6667, 0.5, 0.0693], ["C", 0.8333, 0.8333, 0.0693], ["C", 0.6667, 1.0, 0.0693], ["C", 0.8333, 0.3333, 0.0693], ["C", 0.0, 0.6667, 0.0693], ["C", 0.0, 0.1667, 0.0693], ["Si", 0.1667, 0.5, 0.1111], ["Si", 0.3333, 0.8333, 0.1111], ["Si", 0.1667, 1.0, 0.1111], ["Si", 0.3333, 0.3333, 0.1111], ["Si", 0.5, 0.6667, 0.1111], ["Si", 0.5, 0.1667, 0.1111], ["Si", 0.6667, 0.5, 0.1111], ["Si", 0.8333, 0.8333, 0.1111], ["Si", 0.6667, 1.0, 0.1111], ["Si", 0.8333, 0.3333, 0.1111], ["Si", 0.0, 0.6667, 0.1111], ["Si", 0.0, 0.1667, 0.1111], ["C", 0.1667, 0.6667, 0.125], ["C", 0.3333, 0.0, 0.125], ["C", 0.1667, 0.1667, 0.125], ["C", 0.3333, 0.5, 0.125], ["C", 0.5, 0.8333, 0.125], ["C", 0.5, 0.3333, 0.125], ["C", 0.6667, 0.6667, 0.125], ["C", 0.8333, 0.0, 0.125], ["C", 0.6667, 0.1667, 0.125], ["C", 0.8333, 0.5, 0.125], ["C", 0.0, 0.8333, 0.125], ["C", 0.0, 0.3333, 0.125], ["Si", 0.1667, 0.6667, 0.1667], ["Si", 0.3333, 0.0, 0.1667], ["Si", 0.1667, 0.1667, 0.1667], ["Si", 0.3333, 0.5, 0.1667], ["Si", 0.5, 0.8333, 0.1667], ["Si", 0.5, 0.3333, 0.1667], ["Si", 0.6667, 0.6667, 0.1667], ["Si", 0.8333, 0.0, 0.1667], ["Si", 0.6667, 0.1667, 0.1667], ["Si", 0.8333, 0.5, 0.1667], ["Si", 0.0, 0.8333, 0.1667], ["Si", 0.0, 0.3333, 0.1667], ["C", 1.0, 0.5, 0.1804], ["C", 0.1667, 0.8333, 0.1804], ["C", 0.0, 0.0, 0.1804], ["C", 0.1667, 0.3333, 0.1804], ["C", 0.3333, 0.6667, 0.1804], ["C", 0.3333, 0.1667, 0.1804], ["C", 0.5, 0.5, 0.1804], ["C", 0.6667, 0.8333, 0.1804], ["C", 0.5, 1.0, 0.1804], ["C", 0.6667, 0.3333, 0.1804], ["C", 0.8333, 0.6667, 0.1804], ["C", 0.8333, 0.1667, 0.1804], ["Si", 1.0, 0.5, 0.2222], ["Si", 0.1667, 0.8333, 0.2222], ["Si", 0.0, 0.0, 0.2222], ["Si", 0.1667, 0.3333, 0.2222], ["Si", 0.3333, 0.6667, 0.2222], ["Si", 0.3333, 0.1667, 0.2222], ["Si", 0.5, 0.5, 0.2222], ["Si", 0.6667, 0.8333, 0.2222], ["Si", 0.5, 1.0, 0.2222], ["Si", 0.6667, 0.3333, 0.2222], ["Si", 0.8333, 0.6667, 0.2222], ["Si", 0.8333, 0.1667, 0.2222], ["C", 0.1667, 0.6667, 0.2361], ["C", 0.3333, 0.0, 0.2361], ["C", 0.1667, 0.1667, 0.2361], ["C", 0.3333, 0.5, 0.2361], ["C", 0.5, 0.8333, 0.2361], ["C", 0.5, 0.3333, 0.2361], ["C", 0.6667, 0.6667, 0.2361], ["C", 0.8333, 0.0, 0.2361], ["C", 0.6667, 0.1667, 0.2361], ["C", 0.8333, 0.5, 0.2361], ["C", 0.0, 0.8333, 0.2361], ["C", 0.0, 0.3333, 0.2361], ["H", 0.1667, 0.6667, 0.2597], ["H", 0.3333, 0.0, 0.2597], ["H", 0.1667, 0.1667, 0.2597], ["H", 0.3333, 0.5, 0.2597], ["H", 0.5, 0.8333, 0.2597], ["H", 0.5, 0.3333, 0.2597], ["H", 0.6667, 0.6667, 0.2597], ["H", 0.8333, 0.0, 0.2597], ["H", 0.6667, 0.1667, 0.2597], ["H", 0.8333, 0.5, 0.2597], ["H", 0.0, 0.8333, 0.2597], ["H", 0.0, 0.3333, 0.2597], ["Ga", 0.0427, 0.374, 0.803], ["O", 0.8477, 0.6569, 0.6434], ["O", 0.53, 0.5877, 0.7875], ["O", 0.1868, 0.8414, 0.641], ["O", 0.0429, 0.0987, 0.8744], ["Ga", 0.3106, 0.2675, 0.7303], ["Ga", 0.9481, 0.6526, 0.7524], ["O", 0.1474, 0.8285, 0.9634], ["O", 0.2251, 0.2908, 0.7634], ["O", 0.6743, 0.8864, 0.7535], ["O", 0.1856, 0.9493, 0.9016], ["O", 0.7433, 0.9194, 0.8476], ["La", 0.6307, 0.9972, 0.933], ["O", 0.1714, 0.4803, 0.9127], ["O", 0.5189, 0.893, 0.6902], ["La", 0.7097, 0.3016, 0.8798], ["La", 0.7457, 0.0596, 0.7977], ["O", 0.3649, 0.3687, 0.6958], ["O", 0.9453, 0.2812, 0.769], ["O", 0.4121, 0.9724, 0.7465], ["O", 0.498, 0.9348, 0.8056], ["O", 0.4427, 0.1376, 0.6888], ["La", 0.6338, 0.671, 0.9199], ["La", 0.4318, 0.1066, 0.7898], ["O", 0.1792, 0.9503, 0.7893], ["Ga", 0.4521, 0.3052, 0.6678], ["O", 0.8952, 0.3875, 0.6855], ["O", 0.6766, 0.3265, 0.6381], ["O", 0.6699, 0.4514, 0.9173], ["O", 0.342, 0.6871, 0.6417], ["O", 0.1896, 0.0688, 0.7209], ["Ga", 0.3014, 0.4865, 0.9425], ["La", 0.5031, 0.8981, 0.8565], ["Ga", 0.8326, 0.9881, 0.6565], ["O", 0.88, 0.9724, 0.6937], ["Ga", 0.8016, 0.4489, 0.8073], ["O", 0.4095, 0.7071, 0.7357], ["La", 0.7474, 0.7253, 0.823], ["O", 0.2363, 0.4801, 0.8114], ["O", 0.8276, 0.1466, 0.6407], ["Ga", 0.9883, 0.8254, 0.9437], ["O", 0.9756, 0.4818, 0.8223], ["Ga", 0.3497, 0.0683, 0.8799], ["O", 0.1705, 0.333, 0.9652], ["O", 0.9856, 0.8251, 0.846], ["Ga", 0.8685, 0.1108, 0.8612], ["O", 0.8274, 0.6692, 0.9651], ["O", 0.4843, 0.2978, 0.7468], ["Ga", 0.8167, 0.4791, 0.6607], ["Ga", 0.3538, 0.851, 0.6621], ["Ga", 0.3256, 0.0107, 0.7164], ["O", 0.4738, 0.9858, 0.9645], ["Ga", 0.5472, 0.9265, 0.7313], ["O", 0.8048, 0.4688, 0.7392], ["Ga", 0.2255, 0.6687, 0.7245], ["O", 0.2096, 0.5461, 0.6943], ["O", 0.8763, 0.6356, 0.791], ["O", 0.9817, 0.4989, 0.9632], ["O", 0.332, 0.1767, 0.6402], ["O", 0.8427, 0.1568, 0.9627], ["Ga", 0.8018, 0.3012, 0.7503], ["O", 0.3256, 0.65, 0.9629], ["Ga", 0.5024, 0.3973, 0.847], ["La", 0.2076, 0.7197, 0.9219], ["Ga", 0.5561, 0.6864, 0.7533], ["O", 0.6707, 0.8293, 0.6412], ["La", 0.6649, 0.1592, 0.6784], ["O", 0.8916, 0.9429, 0.7934], ["La", 0.465, 0.6195, 0.6806], ["O", 0.5039, 0.5077, 0.9653], ["O", 0.3528, 0.193, 0.9621], ["O", 0.8884, 0.8694, 0.9134], ["La", 0.0289, 0.857, 0.6773], ["O", 0.6131, 0.6116, 0.7236], ["O", 0.2582, 0.6991, 0.8616], ["O", 0.9855, 0.2119, 0.8276], ["O", 0.1498, 0.3516, 0.643], ["O", 0.8397, 0.1698, 0.8985], ["O", 0.5081, 0.0569, 0.8949], ["O", 0.4984, 0.4834, 0.6422], ["La", 0.0231, 0.1694, 0.9284], ["O", 0.9925, 0.991, 0.6394], ["La", 0.277, 0.5, 0.8671], ["O", 0.9993, 0.5168, 0.6389], ["Ga", 0.0715, 0.4365, 0.6668], ["O", 0.4971, 0.0011, 0.6393], ["O", 0.9676, 0.6607, 0.9184], ["Ga", 0.0159, 0.9112, 0.8824], ["O", 0.7001, 0.2778, 0.787], ["O", 0.7141, 0.1532, 0.8453], ["O", 0.2343, 0.8224, 0.6979], ["O", 0.5004, 0.772, 0.9044], ["O", 0.5225, 0.5745, 0.8562], ["Ga", 0.4963, 0.3511, 0.9422], ["Ga", 0.3491, 0.423, 0.7906], ["O", 0.6961, 0.4565, 0.8388], ["La", 0.9485, 0.9907, 0.7425], ["O", 0.1148, 0.6456, 0.7567], ["Ga", 0.8313, 0.5113, 0.9445], ["O", 0.9489, 0.7832, 0.7272], ["O", 0.3152, 0.9981, 0.842], ["O", 0.4623, 0.2662, 0.8762], ["O", 0.393, 0.4244, 0.9163], ["O", 0.3715, 0.2985, 0.817], ["O", 0.6665, 0.3468, 0.9648], ["Ga", 0.6286, 0.4476, 0.7254], ["O", 0.0077, 0.9926, 0.9641], ["La", 0.1484, 0.7525, 0.8179], ["La", 0.1113, 0.0728, 0.8208], ["O", 0.6635, 0.8267, 0.9627], ["O", 0.7043, 0.1323, 0.73], ["O", 0.6489, 0.4175, 0.686]]}, "definitions": "The barrier for holes is the channel's valence edge less the insulator's, and that for electrons is the insulator's conduction edge less the channel's. By our own rule, the glass's valence edge passes over one filled level for every 20 anions, which in oxides usually puts it 0.2 to 0.7 eV under the highest, and with nitrogen can put it further. Its conduction edge passes over up to as many empty levels that are spread over fewer than ten atoms.", "run_times": ["r²SCAN and HSE06 on the channel's crystal (8 atoms): 8 s on 16 vCPUs (Intel Xeon).", "melt, quench and vibrations of the glass with PET-MAD, 6 runs (105 atoms): 949 to 1,960 s each on 4 vCPUs (AMD EPYC, Intel Xeon).", "r²SCAN relaxation of the glass in the DFT code, 6 runs (105 atoms): 133 to 322 s each on 16 vCPUs (AMD EPYC).", "levels of the glass in the DFT code, once with HSE06 and twice with dielectric-dependent PBE0, 6 runs (105 atoms): 443 to 688 s each on 16 vCPUs (AMD EPYC, Intel Xeon).", "melt and quench of the insulator on the channel with PET-MAD, 10 runs (280 atoms): 864 to 2,661 s each on 16 vCPUs (AMD EPYC, Intel Xeon).", "r²SCAN relaxation of the stack in the DFT code, 10 runs (376 atoms): 173 to 838 s each on 16 vCPUs (Intel Xeon)."]}